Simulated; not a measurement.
{"formula": "V3Ni", "space_group": "Pm-3n", "property": "orbital make-up of the electronic states", "method": {"name": "r²SCAN, with Löwdin's projections of the states", "program": "our DFT code", "known_error": "In our tests on 61 crystals, our DFT code and VASP agreed within 0.05 eV on a centre and 1 point on a share nine times in ten, but another choice of orbitals often changes a share by 10 to 60% of itself, and typically moves a centre by 0.1 eV, or by 0.3 for an early metal's d and 0.7 for a metal's p."}, "notes": ["Our DFT code projects the states on free atoms' orbitals, made orthogonal by Löwdin's method, and our own script averages over energy, so counts and shares are approximate.", "A shell's centre is the mean energy of the middle 80% of its filled states, over all its element's atoms, and its marks are the means around their 10% and 90% points. Its count includes its share of the bonds, so a formally empty shell has one too.", "Energies are from the Fermi level, and states are counted down to −12 eV, or −17 for V 3d. A shell may have gaps between its marks, so its centre is a mean and needn't be a level. Weight in a distant band can pull a mark far out, and the centre too.", "Densities of states are of both spins, and are converged to about 5%, except beside narrow peaks and in dips. Those at the Fermi level are averaged over about 0.1 eV, so beside a steep edge they take in its tail.", "The rest of the states lies in shells that aren't named, such as most elements' outer s, or in no orbital, as between the atoms. Most metals' empty p shells aren't projected on, so their neighbours' counts and shares take in part of that weight."], "caution": "The crystal's structure or ground state is in some doubt; see the notes after the results.", "values": {"filled_shells": {"V 3d": {"electrons_per_atom": 4.0, "centre_eV": -1.94, "lower_mark_eV": -3.9, "upper_mark_eV": -0.5}, "Ni 3d": {"electrons_per_atom": 8.7, "centre_eV": -2.79, "lower_mark_eV": -3.8, "upper_mark_eV": -1.2}}, "states_at_the_fermi_level_per_eV_per_atom": 0.96, "mean_states_per_eV_per_atom_in_ranges_from_the_fermi_level": {"−1.5 to 0 eV": 1.1, "−0.3 to 0 eV": 0.78, "0 to 0.3 eV": 1.74, "0 to 1.5 eV": 1.08}, "shares_at_the_fermi_level_percent": {"V 3d": 79, "Ni 3d": 14, "the rest": 7}, "states_at_the_fermi_level_per_eV_per_atom_of_its_element": {"V 3d": 1.01, "Ni 3d": 0.54}}, "structure": {"cell": {"a": 4.641}, "sites": [["V", "6c", 0.25, 0, 0.5], ["Ni", "2a", 0, 0, 0]], "relaxed_in": "r²SCAN", "starting_structure": "a calculated one from the Materials Project"}, "ground_state": {"method": "r²SCAN", "program": "our DFT code", "energy_above_hull_meV_per_atom": 0, "magnetic_order": "antiferromagnetic"}, "notes_on_the_results": {"notes": ["Within 1.5 eV of the Fermi level the density of states, per eV and atom and averaged over about 0.1 eV, is highest (1.78) at +0.20 eV. It stays above half of that from −0.03 to +0.72 eV. Within 1.5 eV of the Fermi level it is lowest (0.48) at +1.00 eV.", "The remaining notes are on the crystal's structure and ground state.", "DFT often gives a metal weak moments that the real one lacks, so this one's may not be real."]}, "run_times": {"this_property": ["Our DFT code, r²SCAN single point with density of states (8 atoms, 8×8×8 k-mesh, 14×14×14 k-mesh for the density of states, spin-polarised): 59 s on 16 vCPUs (AMD EPYC)."]}}